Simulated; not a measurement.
{"formula": "CaWO4", "space_group": "I4_1/a", "property": "the optical frequencies, with the atoms that move in each", "method": {"name": "lattice dynamics at Γ, starting from the crystal as relaxed in PBE0", "program": "our DFT code", "run_in": "PBE0", "as_run": ["Our DFT code calculated the vibrations at Γ by perturbation theory in PBE0, for the relaxed crystal. The force constants come from a coarser k-mesh than usual, and are corrected by the change that r²SCAN shows between the two."], "in_general": "The harmonic frequencies at the zone centre of the primitive cell are calculated in the ground state's own method and magnetic order, for a metal or an insulator. They leave out the longitudinal shift, anharmonicity and the rest of the zone, so they can't show that a crystal is stable. Against 15 or more crystals' measurements, r²SCAN's and HSE06's highest frequency was typically 2 or 3% off, more if soft. Our DFT code gives the force constants, or VASP the forces on displaced atoms, from which our own scripts take them. The scripts impose the crystal's symmetry and the acoustic sum rule, and find the modes."}, "notes": ["Our DFT code calculated the vibrations at Γ by perturbation theory in PBE0, for the relaxed crystal. The force constants come from a coarser k-mesh than usual, and are corrected by the change that r²SCAN shows between the two."], "values": {"lowest_optical_vibration_at_Γ_in_cm⁻¹": 85, "highest_vibration_at_Γ_without_the_longitudinal_shift_in_cm⁻¹": 949}, "structure": {"origin_choice": 2, "cell": {"a": 5.259, "c": 11.399}, "sites": [["Ca", "4a", 0, 0.25, 0.125], ["W", "4b", 0, 0.25, 0.625], ["O", "16f", 0.1505, 0.0094, 0.7102]], "relaxed_in": "PBE0", "starting_structure": "a measured one from the Crystallography Open Database"}, "notes_on_the_results": {"notes": ["Optical vibrations at Γ in cm⁻¹, each with the element that has the largest share of its kinetic energy: 85 (84% W), 116 (×2, 80% W), 145 (×2, 94% O), 170 (72% Ca), 185 (×2, 96% Ca), 190 (×2, 84% Ca), 210 (96% Ca), 210 (100% O), 239 (82% O), 268 (×2, 96% O), 272 (100% O), 302 (×2, 90% O), 329 (97% O), 334 (100% O), 406 (×2, 96% O), 406 (97% O), 436 (98% O), 439 (100% O), 795 (90% O), 806 (×2, 87% O), 809 (×2, 88% O), 854 (87% O), 945 (100% O), 949 (100% O). In a polar crystal these are the transverse frequencies.", "Each element's frequency in cm⁻¹, if one of its atoms moved in every primitive cell, all in step, with the other atoms held, as a root mean square over sites and directions: Ca 189, W 304 and O 536. The root mean square of all the frequencies at Γ, with the three acoustic ones as zero, is 461 cm⁻¹."]}, "run_times": {"this_calculation": ["Our DFT code, PBE0 DFPT Γ-point phonons with their ground state (12 atoms, 32 k-points): 21 min on 16 vCPUs (Intel Xeon).", "Our DFT code, r²SCAN DFPT Γ-point phonons with their ground state, 2 runs (12 atoms): 39 s (32 k-points) and 85 s (75 k-points) on 16 vCPUs (Intel Xeon).", "Together these used 6.1 vCPU-hours."]}}